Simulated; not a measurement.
{"formula": "LaPdSb", "space_group": "P6_3/mmc", "property": "Seebeck coefficient against doping and temperature", "of": {"carriers": "electrons"}, "method": {"name": "Boltzmann equation at a constant relaxation time, on HSE06's bands with spin–orbit coupling, as our own script fitted them to its levels and r²SCAN's", "program": "The DFT code and BoltzTraP2 26.3.1", "known_error": "In our tests on five undoped semimetals at 300 K, it had the wrong sign in two, and missed the measured coefficients by 8 to 79 μV/K, while it gave another, Fe₂VAl, a false gap of about 1 eV. In later tests with the DFT code on ScAs and WSi₂, whose bands overlap by over 1 eV, it had the right signs, and missed their small coefficients by up to 7 μV/K. Our only test on a doped crystal whose bands overlap by over 0.1 eV in r²SCAN was Cu₃SbSe₄, which is really a semiconductor, and there it missed measured coefficients by up to 370 μV/K."}, "notes": ["BoltzTraP2 interpolated the bands from 674 k-points that symmetry leaves distinct, and misses further points near the edges by about 4 meV.", "Each mass is that of one parabolic band with as many electrons and the same conductivity or Seebeck coefficient. Those are of the electrons alone, and count the undoped crystal's own among them.", "The values without an axis are for grains of all orientations side by side.", "While one sign of carrier conducts, the coefficient depends on how the relaxation time changes with energy, and not on its length. The second set of values has scattering in proportion to the density of states, which in doped crystals missed measurements by more, nearly always falling short, and sometimes had the wrong sign. Among undoped semimetals it had the measured sign in CoSi, NbP, NbAs, TaAs and ScAs, but on r²SCAN's bands not in Fe₂VAl.", "Doping only moves the Fermi level in the static crystal's bands, which is crude at 10²¹ per cm³. Phonon drag and polarons are left out, and whether the crystal can be so doped or so heated isn't calculated."], "caution": "Some of these results are doubtful; see the notes after them.", "structure": {"cell": {"a": 4.612, "c": 8.206}, "sites": [["La", "2a", 0, 0, 0], ["Pd", "2c", "1/3", "2/3", 0.25], ["Sb", "2d", "1/3", "2/3", 0.75]], "relaxed_in": "r²SCAN+rVV10", "starting_structure": "a calculated one from the Materials Project"}, "values": {"net_doping_per_cm3": [1e+18, 1e+19, 1e+20, 1e+21], "seebeck_coefficient_microvolt_per_K": {"300 K": [-23, -25, -36, -71], "600 K": [-14, -15, -28, -90], "900 K": [-8, -9, -19, -84]}, "seebeck_coefficient_with_scattering_by_density_of_states_microvolt_per_K": {"300 K": [106, 108, 126, 162], "600 K": [63, 64, 75, 137], "900 K": [46, 46, 53, 100]}, "seebeck_coefficient_by_axis_microvolt_per_K": {"a": {"300 K": [-20, -21, -32, -64], "600 K": [-6, -7, -18, -73], "900 K": [4, 3, -5, -61]}, "c": {"300 K": [-46, -48, -64, -111], "600 K": [-66, -68, -89, -166], "900 K": [-81, -83, -101, -177]}}, "conductivity_over_relaxation_time_1e18_per_ohm_m_s": {"300 K": [31, 31, 32, 49], "600 K": [38, 38, 39, 52], "900 K": [47, 47, 47, 56]}, "conductivity_over_relaxation_time_by_axis_1e18_per_ohm_m_s": {"a": {"300 K": [41, 41, 42, 62], "600 K": [50, 50, 50, 63], "900 K": [60, 60, 60, 67]}, "c": {"300 K": [11, 12, 12, 23], "600 K": [15, 15, 16, 28], "900 K": [20, 20, 21, 34]}}, "undoped_seebeck_coefficient_microvolt_per_K": {"300 K": -23, "600 K": -14, "900 K": -8}, "undoped_seebeck_coefficient_with_scattering_by_density_of_states_microvolt_per_K": {"300 K": 106, "600 K": 63, "900 K": 46}, "undoped_seebeck_coefficient_by_axis_microvolt_per_K": {"a": {"300 K": -20, "600 K": -6, "900 K": 4}, "c": {"300 K": -46, "600 K": -66, "900 K": -81}}, "undoped_conductivity_over_relaxation_time_1e18_per_ohm_m_s": {"300 K": 31, "600 K": 38, "900 K": 47}, "undoped_conductivity_over_relaxation_time_by_axis_1e18_per_ohm_m_s": {"a": {"300 K": 41, "600 K": 50, "900 K": 61}, "c": {"300 K": 11, "600 K": 15, "900 K": 20}}, "undoped_carriers_of_each_sign_per_cm3": {"300 K": 1.7e+20, "600 K": 2.3e+20, "900 K": 3e+20}, "fermi_level_above_the_conduction_band_bottom_eV": {"300 K": [0.01, 0.01, 0.02, 0.07], "600 K": [-0.06, -0.05, -0.04, 0.04], "900 K": [-0.12, -0.12, -0.1, 0.0]}, "conductivity_mass_in_electron_masses": {"300 K": [0.76, 0.76, 0.79, 0.96], "600 K": [0.98, 0.98, 0.99, 1.0], "900 K": [1.1, 1.1, 1.1, 1.1]}, "seebeck_mass_in_electron_masses": {"300 K": [4.4, 4.5, 4.6, 5.6], "600 K": [5.2, 5.2, 5.2, 5.4], "900 K": [4.9, 4.9, 4.9, 4.8]}, "highest_power_factor_over_relaxation_time_1e10_W_per_m_K2_s": {"300 K": 25, "600 K": 42, "900 K": 40}, "doping_at_that_power_factor_per_cm3": {"300 K": 1e+21, "600 K": 1e+21, "900 K": 1e+21}, "seebeck_coefficient_at_that_power_factor_microvolt_per_K": {"300 K": -71, "600 K": -90, "900 K": -84}, "overlap_of_these_bands_eV": 0.44}, "ground_state": {"method": "r²SCAN+rVV10", "program": "dft", "energy_above_hull_meV_per_atom": 0, "magnetic_order": "none"}, "notes_on_the_results": {"notes": ["The bands are r²SCAN's, corrected by a fit to HSE06's own levels at 60 k-points. Near the edges the fit misses a point that is left out of it by about 10 meV, on average.", "The bands have an overlap of 0.44 eV, against an overlap of 0.29 eV in r²SCAN with spin–orbit coupling. A narrow gap or an overlap can change much with the method, and these results with it. HSE06 was made self-consistent on a thin k-mesh, which can widen a narrow gap by about 0.05 eV. HSE06 places f bands only roughly, so these results would be unreliable if the narrow f bands of La lay near a band edge, which this calculation doesn't tell.", "Within 0.3 eV of their bottom, the conduction bands have minima at M (3 valleys), at a point near k = (0.47, 0, 0.46) (6 valleys, 0.04 eV higher) and at a point near k = (0, 0, 0.21) (2 valleys, 0.24 eV higher). Here k is in the reciprocal axes of the conventional cell. Near the conduction band's bottom the fit misses one of HSE06's own levels by 35 meV, so a valley there may be only the fit's, and the electrons' masses and coefficients may be well off. Valleys with a barrier of under 15 meV between them count as one.", "If the real crystal has a gap, even HSE06 may leave it too narrow or closed, since the structure was relaxed without one, which can move the bonds that set it.", "The undoped crystal's own electrons and holes change the coefficient by 10 μV/K or more up to 10²¹ per cm³ at 300 K, up to 10²¹ at 600 K and up to 10²¹ at 900 K, and the second set's often at heavier doping and lower temperature too. Those values hang on the overlap, and on giving electrons and holes the same relaxation time.", "The undoped values hang on the overlap, and the coefficient above all on the assumption that electrons and holes have the same relaxation time. At 300, 600 and 900 K the two sets disagree even in its sign, so the bands alone don't settle it.", "The highest power factor is sought among the dopings of 10¹⁷ to 10²¹ per cm³ that give the coefficient the carriers' own sign, and leave the Fermi level within 0.5 eV of the overlap. At 300, 600 and 900 K it is still rising at one of those limits. At 300, 600 and 900 K its coefficient is under 100 μV/K in size, so the carriers' own conduction of heat would leave a poor thermoelectric."]}, "run_times": {"this_property": ["r²SCAN single point, 2 runs (6 atoms): 9 s (75 k-points) and 11 s (726 k-points) on 4 vCPUs (AMD EPYC).", "r²SCAN single point with band energies, 2 runs (6 atoms, 405 k-points): 9 s (bands at 8 k-points) and 17 s (bands at 128 k-points) on 4 vCPUs (AMD EPYC).", "r²SCAN single point with band energies (6 atoms, 405 k-points, bands at 382 k-points): 10 s on 16 vCPUs (AMD EPYC).", "r²SCAN+SOC single point with band energies, 11 runs (6 atoms, 405 k-points): from 10 s (bands at 4 k-points) to 53 s (bands at 121 k-points) on 16 vCPUs (AMD EPYC), summing to 4.1 min.", "Gaussian-process model of a hybrid's correction to the bands, 4 runs: 2 s each on 4 vCPUs (Intel Xeon), summing to 8 s.", "HSE06+SOC single point with band energies, 3 runs (6 atoms, 32 k-points, light settings): from 5.6 min (bands at 16 k-points) to 8.8 min (bands at 20 k-points) on 16 vCPUs (AMD EPYC), summing to 22 min.", "BoltzTraP2, band interpolation and Boltzmann transport (6 atoms, 10 bands, 674 irreducible k-points): 35 s on 4 vCPUs (AMD EPYC).", "BoltzTraP2, band interpolation and search for valleys (6 atoms, 10 bands, 674 irreducible k-points): 27 s on 4 vCPUs (Intel Xeon).", "Together these used 7.0 vCPU-hours."]}}